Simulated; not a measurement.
{"formula": "Hf2TiAgN", "space_group": "P4/mmm", "property": "relaxed structure and formation energy", "method": {"name": "r²SCAN", "program": "dft", "known_error": "On compounds other than oxides and halides in our tests, it missed measured formation enthalpies by 0.06 eV per atom and volumes by 1.6% on average. Its competing phases and elements may have used any of our builds. Put on one zero, their energies agreed within 0.13 meV per atom in nine of ten, but about one magnetic run in fifty ended in another state."}, "notes": ["A learned potential took the relaxation's first steps, and DFT finished it. No distortion of lower symmetry was looked for, except any that an order of spins or orbitals brings, so the crystal may be unstable against one.", "The values with spin–orbit coupling rest on a further run, with no atom moved and the spins started along c. All the others leave it out.", "The hull is built from a list of measured and predicted phases of these elements, in the same method. Most of those were relaxed by a learned potential and then loosely by DFT, which in a few left the potential's cell as it was.", "In our tests the cohesive energies of 22 transition metals missed by 0.4 eV per atom on average, and a compound carries its elements' errors in proportion.", "The states at the Fermi level are averaged over about 0.1 eV.", "The formation energy is relative to hcp Hf, ω-Ti (lower in r²SCAN than its usual form), fcc Ag and N₂ molecules.", "Our list of phases has no other structure of this formula, so none was compared.", "r²SCAN can give a metal moments that are too large, or that the real one lacks, and can choose the wrong order."], "values": {"formation_energy_eV_per_atom": -0.816, "energy_above_hull_meV_per_atom": 75, "cohesive_energy_eV_per_atom": 5.83, "band_gap_eV": 0.0, "states_at_fermi_level_per_eV_per_atom": 0.37, "unenhanced_sommerfeld_coefficient_mJ_per_K2_per_mol_of_atoms": 0.88, "density_g_per_cm3": 10.86, "volume_Å3_per_atom": 16.11, "magnetic_order": "antiferromagnetic", "kind_of_order_is_decided_in_this_method": true, "net_moment_μB_per_formula_unit": 0.0, "formation_energy_with_spin_orbit_eV_per_atom": -0.817, "band_gap_with_spin_orbit_eV": 0.0, "states_at_fermi_level_with_spin_orbit_per_eV_per_atom": 0.38, "dimensions_of_bonding": 3, "is_polar": false, "nearest_neighbours_Å": {"Ti–N": 2.05, "Hf–N": 2.21, "Hf–Ag": 3.02}, "neighbours": {"Hf": "2 N at 2.21 Å (180° apart), 4 Ti at 3.02 Å, 4 Ag at 3.02 Å and 4 Hf at 3.13 Å", "Ti": "2 N at 2.05 Å (180° apart), 8 Hf at 3.02 Å and 4 Ag at 3.13 Å", "Ag": "8 Hf at 3.02 Å and 4 Ti at 3.13 Å [cuboctahedron]", "N": "2 Ti at 2.05 Å and 4 Hf at 2.21 Å [NTi₂Hf₄ octahedron]"}, "lowest_mixture_of_other_formulas": [{"formula": "HfAg", "space_group": "P4/nmm", "share_of_atoms": 0.4, "formation_energy_eV_per_atom": -0.11, "structure_is_from": "the Materials Project"}, {"formula": "HfTi2N2", "space_group": "Immm", "share_of_atoms": 0.25, "formation_energy_eV_per_atom": -1.675, "structure_is_from": "Alexandria"}, {"formula": "Hf3N", "space_group": "P6_322", "share_of_atoms": 0.2, "formation_energy_eV_per_atom": -1.051, "structure_is_from": "Alexandria"}, {"formula": "Ti2N", "space_group": "P4_2/mnm", "share_of_atoms": 0.15, "formation_energy_eV_per_atom": -1.458, "structure_is_from": "the Materials Project"}], "energy_above_that_mixture_meV_per_atom": 75}, "structure": {"cell": {"a": 4.427, "c": 4.109}, "sites": [["Hf", "2e", 0, 0.5, 0.5], ["Ti", "1a", 0, 0, 0], ["Ag", "1c", 0.5, 0.5, 0], ["N", "1b", 0, 0, 0.5]], "relaxed_in": "r²SCAN", "before_relaxation": {"source": "a calculated one from the Alexandria database", "space_group": "P4/mmm", "cell": {"a": 4.438, "c": 4.146}, "sites": [["Hf", "2e", 0, 0.5, 0.5], ["Ti", "1a", 0, 0, 0], ["Ag", "1c", 0.5, 0.5, 0], ["N", "1b", 0, 0, 0.5]]}}, "run_times": {"relaxation_and_ground_state": ["The learned potential PET-MAD, first guess at the structure, which DFT may not use (5 atoms): 11 s on 4 vCPUs (AMD EPYC).", "r²SCAN single point, 10 runs: from 10 s (5 atoms, 588 k-points, light settings) to 38 s (5 atoms, 1,024 k-points, spin-polarised) on 4 vCPUs (Intel Xeon), summing to 3.6 min.", "r²SCAN single point, 2 runs (10 atoms, spin-polarised): 11 s (512 k-points) and 16 s (384 k-points, light settings) on 16 vCPUs (AMD EPYC).", "r²SCAN relaxation (5 atoms, 432 k-points, spin-polarised, 5 steps): 23 s on 4 vCPUs (Intel Xeon).", "r²SCAN single point (10 atoms, 294 k-points, spin-polarised, light settings): 40 s on 4 vCPUs (Intel Xeon).", "r²SCAN single point with band energies (10 atoms, 512 k-points, bands at 250 k-points, spin-polarised): 45 s on 16 vCPUs (Intel Xeon).", "r²SCAN single point with density of states (10 atoms, 120 k-points, 960-point k-mesh for the density of states, spin-polarised): 21 s on 16 vCPUs (Intel Xeon).", "r²SCAN+SOC single point with density of states (10 atoms, 120 k-points, 960-point k-mesh for the density of states): 1.7 min on 16 vCPUs (Intel Xeon).", "Together these used 72 vCPU-minutes."]}}